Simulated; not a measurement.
{"formula": "Bi2CuNbO6", "space_group": "P2_1/c", "property": "band gap", "method": {"name": "HSE06, without phonons or spin–orbit coupling, but for the values that name the coupling", "program": "dft", "known_error": "In our tests on 25 oxides of early transition metals to which it gave 2 to 4 eV, HSE06 missed the measured gap, mostly an edge of absorption, by 0.4 eV on average, and was usually too wide."}, "notes": ["The change that spin–orbit coupling makes to the gap is from HSE06 made self-consistent with it.", "Coordinates of k are in the reciprocal axes of the conventional cell.", "The remaining notes are on the crystal's structure and ground state.", "r²SCAN binds monovalent Cu in oxides too weakly against divalent Cu and the metal, by about 0.1 eV for each Cu atom in our test against measurement. So it makes Cu₂O unstable against CuO and Cu, though the real one is stable."], "structure": {"cell": {"a": 5.682, "b": 4.978, "c": 11.25, "beta": 118.81}, "sites": [["Bi", "4e", 0.2034, 0.0383, 0.7064], ["Cu", "2a", 0, 0, 0], ["Nb", "2d", 0.5, 0, 0.5], ["O", "4e", 0.171, 0.2192, 0.4557], ["O", "4e", 0.2609, 0.7296, 0.847], ["O", "4e", 0.4231, 0.7133, 0.1315]], "relaxed_in": "r²SCAN", "starting_structure": "a calculated one from the Alexandria database"}, "values": {"band_gap_eV": 2.49, "gap_type": "indirect", "valence_top_at": "zone-boundary point k = (0.5, 0, 0)", "conduction_bottom_at": "Γ", "least_direct_gap_eV": 2.75, "least_direct_gap_at": "zone-boundary point k = (0.5, 0, 0)", "band_gap_with_spin_orbit_eV": 2.19, "gap_type_with_spin_orbit": "direct, or nearly so", "least_direct_gap_with_spin_orbit_eV": 2.19}, "ground_state": {"method": "r²SCAN", "program": "dft", "energy_above_hull_meV_per_atom": 98, "band_gap_eV": 1.45, "band_gap_with_spin_orbit_eV": 1.22, "magnetic_order": "none"}, "run_times": {"this_property": ["HSE06 single point with band energies, 2 runs (20 atoms, bands at 1 k-point): 13 s (18 k-points) and 43 s (64 k-points) on 16 vCPUs (AMD EPYC).", "HSE06+SOC single point with band energies (20 atoms, 18 k-points, bands at 1 k-point): 94 s on 32 vCPUs (Intel Xeon).", "Together these used 65 vCPU-minutes."]}}